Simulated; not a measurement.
{"formula": "NaBe4SbO7", "space_group": "P6_3mc", "property": "electronic permittivity and Born charges", "method": {"name": "HSE06 perturbation theory, with the ions held, on the structure from r²SCAN", "program": "dft", "known_error": "In our tests of HSE06 on 19 crystals without moments, the electronic permittivity was typically 2% from the measured one, and at worst 35% too low."}, "notes": ["The indices and the reflectance, at normal incidence, hold well below the gap and above the vibrations, and the polarisability is by Clausius and Mossotti's relation. A single permittivity is a mean over directions, and the single index and the reflectance follow from the mean electronic permittivity. The principal indices are listed lowest first, and the birefringence is their spread.", "Tensors have x along a and y in the plane of a and b, and a Born tensor is that of the atom at its site's listed position, with a row for each direction of the field. An element's sites are numbered in the structure's order.", "The structure's stability wasn't tested in HSE06.", "The values leave out spin–orbit coupling.", "The remaining notes are on the crystal's structure and ground state.", "The gap in r²SCAN is typically 20 to 30% too narrow, by our tests."], "structure": {"cell": {"a": 5.434, "c": 8.86}, "sites": [["Na", "2b", "1/3", "2/3", 0], ["Be", "2a", 0, 0, 0.0646], ["Be", "6c", 0.1657, 0.8343, 0.3125], ["Sb", "2b", "1/3", "2/3", 0.6254], ["O", "2a", 0, 0, 0.2504], ["O", "6c", 0.1614, 0.8386, 0.4972], ["O", "6c", 0.4954, 0.5046, 0.2544]], "relaxed_in": "r²SCAN", "starting_structure": "a measured one from the Crystallography Open Database"}, "values": {"electronic_permittivity": 3.07, "refractive_index": 1.75, "principal_refractive_indices": [1.751, 1.753, 1.753], "birefringence": 0.003, "reflectance_below_the_gap": 0.075, "electronic_polarisability_Å3_per_formula_unit": 11.0, "electronic_permittivity_tensor": [[3.07, 0, 0], [0, 3.07, 0], [0, 0, 3.07]], "born_charges_e": [{"site": "Na", "mean": 1.16}, {"site": "Be1", "mean": 1.91, "tensor": [[2.0, 0, 0], [0, 2.0, 0], [0, 0, 1.73]]}, {"site": "Be2", "mean": 1.92, "tensor": [[1.8, 0.13, 0.15], [0.13, 1.96, -0.09], [-0.21, 0.12, 1.99]]}, {"site": "Sb", "mean": 4.59, "tensor": [[4.62, 0, 0], [0, 4.62, 0], [0, 0, 4.51]]}, {"site": "O1", "mean": -1.86, "tensor": [[-1.85, 0, 0], [0, -1.85, 0], [0, 0, -1.89]]}, {"site": "O2", "mean": -1.94, "tensor": [[-2.06, 0.42, -0.17], [0.42, -1.58, 0.1], [-0.1, 0.06, -2.18]]}, {"site": "O3", "mean": -1.91, "tensor": [[-2.06, 0.04, 0.5], [0.04, -2.01, -0.29], [0.44, -0.26, -1.65]]}]}, "measured": ["The measured refractive index is 1.77, for visible light polarised along c (quoted by Fleischer et al., U.S. Geological Survey Bulletin 1627, 1984).", "The measured refractive index is 1.772, for visible light polarised in the basal plane (quoted by Fleischer et al., U.S. Geological Survey Bulletin 1627, 1984).", "An index that is measured with visible or near-infrared light lies above its long-wavelength limit, and the more so the nearer the light is to the gap.", "Measured: refractive index 1.772 (swedenborgite, single crystal, at 589 nm, in the basal plane).", "Measured: refractive index 1.77 (swedenborgite, single crystal, at 589 nm, along c)."], "ground_state": {"method": "r²SCAN", "program": "dft", "energy_above_hull_meV_per_atom": 0, "magnetic_order": "none"}, "run_times": {"this_property": ["HSE06 single point (26 atoms, 18 k-points): 14 s on 16 vCPUs (Intel Xeon).", "HSE06 DFPT permittivity and Born charges with their ground state (26 atoms, 18 k-points, further k-points of its own for the field's response): 73 s on 16 vCPUs (Intel Xeon).", "Together these used 23 vCPU-minutes."]}}